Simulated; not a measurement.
{"formula": "BiOBr", "space_group": "P4/nmm", "property": "the optical frequencies, with the atoms that move in each", "method": {"name": "lattice dynamics at Γ, starting from the crystal as relaxed in r²SCAN+D3", "program": "our DFT code", "run_in": "r²SCAN+D3", "as_run": ["Our DFT code calculated the vibrations at Γ by perturbation theory in r²SCAN+D3, for the relaxed crystal."], "in_general": "The harmonic frequencies at the zone centre of the primitive cell are calculated in the ground state's own method and magnetic order, for a metal or an insulator. They leave out the longitudinal shift, anharmonicity and the rest of the zone, so they can't show that a crystal is stable. Against 15 or more crystals' measurements, r²SCAN's and HSE06's highest frequency was typically 2 or 3% off, more if soft. Our DFT code gives the force constants, or VASP the forces on displaced atoms, from which our own scripts take them. The scripts impose the crystal's symmetry and the acoustic sum rule, and find the modes."}, "notes": ["Our DFT code calculated the vibrations at Γ by perturbation theory in r²SCAN+D3, for the relaxed crystal."], "values": {"lowest_optical_vibration_at_Γ_in_cm⁻¹": 60, "highest_vibration_at_Γ_without_the_longitudinal_shift_in_cm⁻¹": 474}, "structure": {"origin_choice": 2, "cell": {"a": 3.918, "c": 8.201}, "sites": [["Bi", "2c", 0.25, 0.25, 0.1519], ["O", "2a", 0.75, 0.25, 0], ["Br", "2c", 0.25, 0.25, 0.6586]], "relaxed_in": "r²SCAN+D3", "starting_structure": "a measured one from the Crystallography Open Database"}, "notes_on_the_results": {"notes": ["Optical vibrations at Γ in cm⁻¹, each with the element that has the largest share of its kinetic energy: 60 (×2, 70% Br), 66 (×2, 99% Bi), 89 (×2, 99% Br), 105 (73% Br), 115 (82% Br), 166 (82% Bi), 270 (×2, 94% O), 387 (100% O), 434 (×2, 100% O), 474 (95% O). In a polar crystal these are the transverse frequencies.", "Each element's frequency in cm⁻¹, if one of its atoms moved in every primitive cell, all in step, with the other atoms held, as a root mean square over sites and directions: Bi 94, O 382 and Br 93. That leaves out the forces between an atom and its own copies, the nearest 3.9 Å away, so an atom that moved alone could be far faster. The root mean square of all the frequencies at Γ, with the three acoustic ones as zero, is 233 cm⁻¹."]}, "run_times": {"this_calculation": ["Our DFT code, r²SCAN+D3 DFPT Γ-point phonons with their ground state (6 atoms, 128 k-points): 40 s on 16 vCPUs (Intel Xeon)."]}}